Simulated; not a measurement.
{"formula": "K3Mn2InCl9", "space_group": "P-3m1", "property": "magnetic ground state among collinear orders", "method": {"name": "r²SCAN+U+rVV10 (U = 1.7 eV on Mn)", "program": "dft", "known_error": "On oxides and halides with a U in our tests, it told rightly whether a magnet has a net moment or is an antiferromagnet in 158 of 184, missed measured ordered moments by 0.3 μB on average, and gave an order to 10 of 11 that really have none. Its competing phases and elements may have used any of our builds. Put on one zero, their energies agreed within 0.13 meV per atom in nine of ten, but about one magnetic run in fifty ended in another state."}, "notes": ["The moments are spins alone, and a site's is that within a sphere whose radius is about 0.4 of its atom's shortest bond."], "caution": "Some of these results are doubtful; see the notes after them.", "values": {"magnetic_order": "antiferromagnetic", "kind_of_order_is_decided_in_this_method": true, "net_moment_μB_per_formula_unit": 0.0, "site_moments_μB": {"Mn": [4.38, -4.38], "In": [0.24, -0.24]}, "list_of_orders": [{"order": "the ground state's order (spins opposed in all of the Mn–Mn pairs at 5.03 Å and none at 7.36 Å)", "energy_meV_per_magnetic_atom": -19.5}, {"order": "parallel spins", "energy_meV_per_magnetic_atom": 0}, {"order": "spins opposed in 2/3 of the Mn–Mn pairs at 5.03 Å and 2/3 at 7.36 Å", "energy_meV_per_magnetic_atom": 9.7}, {"order": "spins opposed in 1/3 of the Mn–Mn pairs at 5.03 Å and 2/3 at 7.36 Å", "energy_meV_per_magnetic_atom": 16.6}]}, "structure": {"cell": {"a": 7.2, "c": 8.887}, "sites": [["K", "1a", 0, 0, 0], ["K", "2d", "1/3", "2/3", 0.3236], ["Mn", "2d", "1/3", "2/3", 0.8421], ["In", "1b", 0, 0, 0.5], ["Cl", "3e", 0.5, 0, 0], ["Cl", "6i", 0.1722, 0.8278, 0.6779]], "relaxed_in": "r²SCAN+U+rVV10 (U = 1.7 eV on Mn)", "starting_structure": "a calculated one from the Alexandria database"}, "ground_state": {"method": "r²SCAN+U+rVV10", "program": "dft", "energy_above_hull_meV_per_atom": 90}, "notes_on_the_results": {"notes": ["By their coarse meshes of k-points, the list's energies can be several meV off.", "Spins are opposed in all of the Mn–Mn pairs at 5.02 Å and in none at 7.20 Å. The spins form (001) layers 2.8 to 6.1 Å apart, two up and two down. The pairs that Cl bridges at over 140° are Mn–Cl–Mn at 5.02 Å (180°), all opposed.", "This is the lowest state found from eight collinear starts. The list's distances and energies, per Mn, are from rougher runs with fewer k-points, on the structure relaxed from parallel spins. With the two compared states relaxed and with the full k-points, this state lies 18.8 meV per Mn below parallel spins. The list leaves out further states, from +32 up.", "The electrons with a U may settle in several states, and this is the lowest that a search found in this cell.", "The ground state's Fermi level lies about 0.6 eV above a gap of about 1.6 eV, with 2 electrons between them for every 30 atoms, and about 1.1 eV below a gap of about 1.3 eV, with 2 holes between them for every 30 atoms.", "The crystal comes out as a metal with its U, which suits insulators: a U favours moments, and an order of charges or orbitals that would open a gap can be missed."]}}